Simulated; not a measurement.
{"formula": "Rb2Pd3ZrS6", "space_group": "Fmmm", "property": "refractive index and optical absorption", "method": {"name": "r²SCAN by independent particles, moved to HSE06's gap, without excitons, local fields, phonons or spin–orbit coupling", "program": "dft", "known_error": "In our tests on 54 crystals with direct gaps over 1.2 eV, it missed the refractive index measured below the gap by 3% on average, while Abbe numbers were about a quarter too high, and absorption near the edge was often only half the measured."}, "notes": ["The onsets share the error of HSE06's gap. In our tests on nine compounds of Pd, Pt or Ir without moments, none an oxide, fluoride or chloride, HSE06 missed the measured gap by 0.3 eV on average, either way.", "Coordinates of k are in the reciprocal axes of the conventional cell.", "The remaining notes are on the crystal's structure and ground state.", "The gap in r²SCAN is typically 20 to 30% too narrow, by our tests."], "values": {"refractive_index_at_long_wavelengths": 2.52, "electronic_permittivity": 6.35, "refractive_index_at_589_nm": 2.81, "refractive_index_at_589_nm_by_polarisation": {"along a": 2.93, "along b": 2.6, "along c": 2.88}, "birefringence_at_long_wavelengths": 0.201, "birefringence_at_589_nm": 0.333, "abbe_number": null, "onset_of_direct_absorption_at_1_per_μm_eV": 2.7, "onset_above_band_gap_eV": 0.51, "onset_of_direct_absorption_at_10_per_μm_eV": 2.84, "direct_absorption_at_589_nm_per_μm": 0, "efficiency_of_an_ideal_solar_cell_0.5_μm_thick_by_direct_absorption_percent": 8.1}, "structure": {"cell": {"a": 9.7, "b": 14.532, "c": 16.763}, "sites": [["Rb", "8f", 0.25, 0.25, 0.25], ["Rb", "8h", 0, 0.1965, 0], ["Pd", "8g", 0.33, 0, 0], ["Pd", "16n", 0.1645, 0, 0.1613], ["Zr", "8i", 0, 0, 0.3328], ["S", "16m", 0, 0.1059, 0.2074], ["S", "32p", 0.1822, 0.1072, 0.396]], "relaxed_in": "r²SCAN", "starting_structure": "a guess, made by putting other elements into another crystal's structure, and relaxing or resizing it with learned potentials"}, "ground_state": {"method": "r²SCAN", "program": "dft", "energy_above_hull_meV_per_atom": 0, "magnetic_order": "none"}, "notes_on_the_results": {"notes": ["Every transition is moved up by 0.79 eV, which makes the least direct gap 2.30 eV, as in HSE06. The band gap in HSE06 is 2.19 eV, and without phonons nothing is absorbed between the two.", "The transition across r²SCAN's least direct gap, at a point near k = (0.86, 0, 0), is forbidden or nearly so: its Kane energy 2|p|²/m is under 0.01 eV. The first transition at that point whose mean Kane energy is 1 eV or more lies 0.55 eV higher.", "Direct absorption that is under 1 per μm, but can still matter in a thick piece, begins at the least direct gap of 2.30 eV.", "Some polarisation reaches 1 per μm at 2.57 eV, and at 2.77 eV all of them do, a spread of 0.20 eV. By axis, it is first reached at 2.72 eV along a, 2.57 eV along b and 2.77 eV along c.", "Up to 9 eV, the mean ε₂, smoothed by 0.1 eV, has peaks of 9.1 at 3.4 eV and 5.6 at 6.7 eV.", "The mean index rises by 0.3679 from 656 to 486 nm, for an Abbe number of 4.9, which doesn't count, since the crystal absorbs at or near those wavelengths.", "Sunlight (AM1.5G) offers 10.7 mA/cm² above the band gap of 2.19 eV, of which a film 500 nm thick on a mirror, with no reflection at its front, absorbs 4.7 by direct transitions. With only the radiative loss of a perfect absorber with that gap, a film's efficiency would be 8.1%."]}, "run_times": {"this_property": ["HSE06 single point with band energies (24 atoms, 3×3×3 k-mesh, bands at 8 k-points): 57 s on 32 vCPUs (Intel Xeon).", "r²SCAN single point with independent-particle optics (24 atoms, 32 k-points, 268 bands, k·p interpolation between the k-points): 4.5 min on 4 vCPUs (Intel Xeon).", "r²SCAN single point with independent-particle optics (24 atoms, 32 k-points, 1 k-point for the optics, 82 empty bands): 57 s on 4 vCPUs (Intel Xeon).", "Together these used 52 vCPU-minutes."]}}